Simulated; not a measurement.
{"formula": "SrTcTeO6", "space_group": "P312", "property": "band gap", "method": {"name": "HSE06, without phonons or spin–orbit coupling", "program": "dft", "known_error": "In our one test on a magnet of a 4d or 5d metal HSE06's gap was about 2 eV wider than the measured one, and in 44 magnetic insulators of 3d metals it missed by 0.7 eV on average."}, "notes": ["Whether the gap is direct is judged in the zone of the magnetic cell, which is twice as large as the crystal's primitive cell and folds its bands.", "Excitations within a partly filled d shell can absorb light far below this gap.", "Spin–orbit coupling, which is left out, may change this gap.", "The remaining notes are on the crystal's structure and ground state.", "r²SCAN can choose the wrong magnetic order, or give one to a crystal that really has none."], "caution": "The crystal's structure or ground state is in some doubt; see the notes after the results.", "structure": {"cell": {"a": 5.265, "c": 5.353}, "sites": [["Sr", "1a", 0, 0, 0], ["Tc", "1d", "1/3", "2/3", 0.5], ["Te", "1f", "2/3", "1/3", 0.5], ["O", "6l", 0.3785, 0.0104, 0.7014]], "relaxed_in": "r²SCAN", "starting_structure": "a calculated one from the Alexandria database"}, "values": {"band_gap_eV": 2.95, "gap_type": "indirect", "least_direct_gap_eV": 3.1, "band_gap_with_spin_orbit_eV": null}, "ground_state": {"method": "r²SCAN", "program": "dft", "energy_above_hull_meV_per_atom": 2, "band_gap_eV": 1.67, "band_gap_with_spin_orbit_eV": 1.66, "magnetic_order": "antiferromagnetic"}, "notes_on_the_results": {"notes": ["HSE06 with spin–orbit coupling isn't set up here for magnets. The change that the coupling makes in r²SCAN would leave a gap of 2.94 eV, but what it does to this partly filled shell there needn't hold in HSE06.", "The remaining notes are on the crystal's structure and ground state.", "A non-collinear magnetic order, of which none was calculated, is likely to be lower."]}, "run_times": {"this_property": ["HSE06 single point with band energies (18 atoms, 36 k-points, bands at 8 k-points, spin-polarised): 74 s on 16 vCPUs (Intel Xeon)."]}}